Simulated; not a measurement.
{"material": "CoAl(110) on Pb-ended PbTiO₃(100) (tetragonal perovskite structure)", "family": "metal films on ceramics with which they would react", "design": {"metal": "CoAl(110)", "substrate": "PbTiO3(100):Pb"}, "interface": "CoAl(110) on Pb-ended PbTiO₃(100) (tetragonal perovskite structure)", "metal_structure": "caesium chloride", "model": "A clean film on a clean face, at 0 K. It is strained to a common cell with at least six of its atoms to a layer, and never to a smaller one or a multiple of that, even where the two lattices match, so it usually meets the face at many different sites. The work of adhesion is the work to part them, or twice the metal's surface energy if that is less. The contact angle follows from it by the Young–Dupré equation.", "method": "r²SCAN+rVV10 with PAW at 450 eV, in the DFT code. The learned potential PET-MAD searched for the face's reconstruction and the film's placing, and DFT relaxed the lowest that it found, with the ceramic's lower half held and the film's outer layers rigid. There is no dipole correction. Each material's crystal and surface energy, and an insulator's band edges, were calculated once beforehand, and aren't among this design's timed runs.", "check_against_measurements": {"summary": "This method failed its check. On 45 pairs that would react, changes in the work of adhesion were 1.3 J/m² from those of liquid drops, mostly read at second hand, where 0.45 was allowed and predicting none gives 0.94. Under half of the large changes had the right sign. The drops' works were divided by 0.78, for temperature. A real drop lies on the products of its reaction, while this film lies on the unreacted crystal. The angle was not scored, and the height and any barrier are unchecked.", "properties": {}}, "warnings": ["This face's ending names its highest atoms, or an ionic crystal's highest cation, which needn't make up its whole outer plane.", "A barrier below about 1 eV may be no barrier at all, since r²SCAN's Fermi level stops near its own conduction edge, which lies up to 0.8 eV below HSE06's.", "There is no Hubbard U, and no spin unless the metal is a magnet, so electrons that pass to the oxide's cations are poorly described.", "There is no spin–orbit coupling, which weakens the bonds of metallic bismuth, and lowers the conduction edge of a compound of lead or bismuth.", "The film is perfectly ordered, and none of its elements is let gather at a face. Its contact angle is only formal."], "caution": "Some of these results are doubtful; see the notes after them.", "work_of_adhesion_J_per_m2": 0.8, "work_to_part_J_per_m2": 0.8, "work_to_part_before_sides_relax_J_per_m2": 1.91, "work_to_part_by_PET_MAD_J_per_m2": 0.47, "given_back_as_sides_relax_J_per_m2": {"film": 0.38, "ceramic": 0.72}, "contact_angle_degrees": 134, "metal_surface_energy_J_per_m2": 2.67, "ceramic_surface_energy_mean_of_both_faces_J_per_m2": 1.07, "first_layer_above_highest_ceramic_atom_angstrom": 1.62, "first_layer_to_nearest_ceramic_atom": {"Al–Ti": {"least_angstrom": 3.83, "mean_angstrom": 4.45, "film_atoms": 7, "film_atoms_near_the_least": 2, "near_means_within_angstrom": 0.35}, "Al–O": {"least_angstrom": 1.85, "mean_angstrom": 2.68, "film_atoms": 7, "film_atoms_near_the_least": 3, "near_means_within_angstrom": 0.35}, "Al–Pb": {"least_angstrom": 2.91, "mean_angstrom": 3.03, "film_atoms": 7, "film_atoms_near_the_least": 7, "near_means_within_angstrom": 0.35}, "Co–Ti": {"least_angstrom": 3.82, "mean_angstrom": 4.52, "film_atoms": 7, "film_atoms_near_the_least": 2, "near_means_within_angstrom": 0.35}, "Co–O": {"least_angstrom": 2.0, "mean_angstrom": 2.8, "film_atoms": 7, "film_atoms_near_the_least": 3, "near_means_within_angstrom": 0.35}, "Co–Pb": {"least_angstrom": 2.52, "mean_angstrom": 2.9, "film_atoms": 7, "film_atoms_near_the_least": 4, "near_means_within_angstrom": 0.35}}, "in_the_top_angstrom_of_a_cell_of_the_bare_face": "1 Pb and 1 O", "area_angstrom2": 81.7, "film_principal_strains": [0.0504, -0.011], "angle_as_laid_between_film_shortest_in_plane_bond_and_face_shortest_repeat_degrees": 13.6, "k_mesh": [3, 3, 1], "electron_barrier_with_HSE06_edges_eV": 0.76, "ceramic_HSE06_gap_on_its_mesh_eV": 2.93, "barrier_range_over_the_middle_atoms_eV": 0.9, "barrier_definition": "The bulk's HSE06 conduction edge, lined up on the electrostatic potential at the slab's middle atoms, less the slab's r²SCAN+rVV10 Fermi level. The range is the span of those atoms' line-ups. That span is between single sites of a thin, relaxed slab, and isn't the mean's error. In 173 test designs the innermost atoms alone moved the mean by at most about 0.25 eV.", "bulk_HSE06_and_r2SCAN_edges_seconds_on_16_CPUs": 9, "crystals": ["PbTiO₃ is indexed in P4mm, with a = 3.874 Å, c = 4.215 Å, as DFT relaxed it. It started from the Crystallography Open Database's entry 2107521, which PET-MAD relaxed first.", "CoAl is indexed in Pm-3m, with a = 2.818 Å, as DFT relaxed it. It started from the Materials Project's entry mp-284, which PET-MAD relaxed first."], "structure_relaxed_by_PET_MAD": {"cell_angstrom": [[-7.749, 4.215, 0.0], [-3.874, -8.43, 0.0], [0.0, 0.0, 29.131]], "elements": ["Ti", "Ti", "Ti", "Ti", "Ti", "O", "O", "O", "O", "O", "O", "O", "O", "O", "O", "Pb", "Pb", "Pb", "Pb", "Pb", "O", "O", "O", "O", "O", "Ti", "Ti", "Ti", "Ti", "Ti", "O", "O", "O", "O", "O", "O", "O", "O", "O", "O", "Pb", "Pb", "Pb", "Pb", "Pb", "O", "O", "O", "O", "O", "Ti", "Ti", "Ti", "Ti", "Ti", "O", "O", "O", "O", "O", "O", "O", "O", "O", "O", "Pb", "Pb", "Pb", "Pb", "Pb", "O", "O", "O", "O", "O", "Al", "Al", "Al", "Al", "Al", "Al", "Al", "Co", "Co", "Co", "Co", "Co", "Co", "Co", "Al", "Al", "Al", "Al", "Al", "Al", "Al", "Co", "Co", "Co", "Co", "Co", "Co", "Co", "Al", "Al", "Al", "Al", "Al", "Al", "Al", "Co", "Co", "Co", "Co", "Co", "Co", "Co", "Al", "Al", "Al", "Al", "Al", "Al", "Al", "Co", "Co", "Co", "Co", "Co", "Co", "Co"], "positions_angstrom": [[-5.812, -2.273, 5.698], [-5.812, 1.942, 5.698], [-1.937, -2.273, 5.698], [-5.812, -6.488, 5.698], [-9.686, -2.273, 5.698], [-5.812, -0.522, 5.649], [-9.686, -4.737, 5.649], [-1.938, -0.522, 5.649], [-5.812, -4.737, 5.649], [-9.686, -0.522, 5.649], [-7.749, -2.593, 5.5], [-7.749, 1.622, 5.5], [-3.875, -2.593, 5.5], [-3.875, 1.622, 5.5], [-3.875, -6.808, 5.5], [-7.749, -4.272, 7.38], [-7.749, -0.057, 7.38], [-3.874, -4.272, 7.38], [-3.874, -0.057, 7.38], [-7.749, 4.158, 7.38], [-5.812, -2.581, 7.504], [-5.812, 1.634, 7.504], [-1.938, -2.581, 7.504], [-5.812, -6.796, 7.504], [-9.686, -2.581, 7.504], [-5.812, -2.249, 9.474], [-5.812, 1.966, 9.474], [-1.937, -2.249, 9.474], [-5.812, -6.464, 9.474], [-9.686, -2.249, 9.474], [-5.812, -0.485, 9.474], [-9.686, -4.7, 9.474], [-1.937, -0.485, 9.474], [-5.812, -4.7, 9.474], [-9.686, -0.485, 9.474], [-7.749, -2.609, 9.474], [-7.749, 1.606, 9.474], [-3.874, -2.609, 9.474], [-3.874, 1.606, 9.474], [-3.874, -6.824, 9.474], [-7.65, -4.263, 11.342], [-7.634, 0.059, 11.411], [-3.895, -4.184, 11.341], [-4.0, 0.078, 11.428], [-3.96, -8.474, 11.31], [-5.832, -2.635, 11.388], [-5.867, 1.617, 11.375], [-1.86, -2.589, 11.433], [-5.762, -6.848, 11.408], [-9.717, -2.56, 11.419], [-5.798, -2.223, 13.42], [-5.765, 2.096, 13.652], [-1.887, -2.286, 13.34], [-5.934, -6.516, 13.4], [-9.638, -2.407, 13.222], [-5.823, -0.449, 13.35], [-9.705, -4.515, 13.452], [-1.915, -0.504, 13.417], [-5.835, -4.73, 13.306], [-9.648, -0.602, 13.513], [-7.741, -2.577, 13.423], [-7.72, 1.649, 13.502], [-3.838, -2.656, 13.239], [-3.931, 1.721, 13.206], [-3.866, -6.767, 13.562], [-7.544, -4.25, 15.323], [-7.766, -0.035, 15.255], [-3.846, -4.451, 14.962], [-3.709, -0.671, 15.35], [-3.929, -8.279, 15.301], [-5.607, -2.539, 15.265], [-5.63, 1.995, 15.443], [-2.135, -2.756, 15.343], [-6.128, -6.758, 15.303], [-9.592, -2.744, 16.079], [-12.928, 4.014, 17.81], [-10.042, 1.124, 17.264], [-15.088, 2.17, 17.772], [-12.331, -0.827, 17.754], [-9.534, -3.792, 17.606], [-14.33, -2.561, 17.121], [-11.784, -5.672, 17.769], [-7.625, 0.349, 17.776], [-12.653, 1.578, 17.606], [-9.925, -1.387, 17.653], [-14.8, -0.238, 17.809], [-12.056, -3.259, 17.846], [-17.09, -2.053, 17.449], [-10.422, 3.494, 17.796], [-6.503, 1.306, 19.655], [-11.522, 2.481, 19.628], [-8.771, -0.533, 19.641], [-13.681, 0.688, 19.672], [-10.925, -2.304, 19.666], [-15.954, -1.16, 19.614], [-13.169, -4.132, 19.701], [-14.012, 3.096, 19.721], [-11.187, 0.113, 19.634], [-8.46, -2.953, 19.688], [-13.47, -1.741, 19.674], [-10.638, -4.729, 19.669], [-15.646, -3.513, 19.683], [-9.039, 1.868, 19.669], [-12.885, 3.994, 21.638], [-10.118, 0.983, 21.638], [-15.099, 2.188, 21.638], [-12.332, -0.823, 21.638], [-9.564, -3.834, 21.638], [-14.546, -2.629, 21.638], [-11.778, -5.64, 21.638], [-7.627, 0.381, 21.638], [-12.609, 1.586, 21.638], [-9.841, -1.425, 21.638], [-14.823, -0.221, 21.638], [-12.055, -3.232, 21.638], [-17.036, -2.027, 21.638], [-10.395, 3.392, 21.638], [-6.52, 1.284, 23.631], [-11.502, 2.489, 23.631], [-8.734, -0.522, 23.631], [-13.716, 0.682, 23.631], [-10.948, -2.328, 23.631], [-15.93, -1.124, 23.631], [-13.162, -4.135, 23.631], [-13.992, 3.091, 23.631], [-11.225, 0.08, 23.631], [-8.458, -2.93, 23.631], [-13.439, -1.726, 23.631], [-10.671, -4.737, 23.631], [-15.653, -3.533, 23.631], [-9.011, 1.887, 23.631]]}, "structure_relaxed_by_DFT": {"cell_angstrom": [[-7.749, 4.215, 0.0], [-3.874, -8.43, 0.0], [0.0, 0.0, 29.131]], "elements": ["Ti", "Ti", "Ti", "Ti", "Ti", "O", "O", "O", "O", "O", "O", "O", "O", "O", "O", "Pb", "Pb", "Pb", "Pb", "Pb", "O", "O", "O", "O", "O", "Ti", "Ti", "Ti", "Ti", "Ti", "O", "O", "O", "O", "O", "O", "O", "O", "O", "O", "Pb", "Pb", "Pb", "Pb", "Pb", "O", "O", "O", "O", "O", "Ti", "Ti", "Ti", "Ti", "Ti", "O", "O", "O", "O", "O", "O", "O", "O", "O", "O", "Pb", "Pb", "Pb", "Pb", "Pb", "O", "O", "O", "O", "O", "Al", "Al", "Al", "Al", "Al", "Al", "Al", "Co", "Co", "Co", "Co", "Co", "Co", "Co", "Al", "Al", "Al", "Al", "Al", "Al", "Al", "Co", "Co", "Co", "Co", "Co", "Co", "Co", "Al", "Al", "Al", "Al", "Al", "Al", "Al", "Co", "Co", "Co", "Co", "Co", "Co", "Co", "Al", "Al", "Al", "Al", "Al", "Al", "Al", "Co", "Co", "Co", "Co", "Co", "Co", "Co"], "positions_angstrom": [[-5.812, -2.273, 5.698], [-5.812, 1.942, 5.698], [-1.937, -2.273, 5.698], [-5.812, -6.488, 5.698], [-9.686, -2.273, 5.698], [-5.812, -0.522, 5.649], [-9.686, -4.737, 5.649], [-1.938, -0.522, 5.649], [-5.812, -4.737, 5.649], [-9.686, -0.522, 5.649], [-7.749, -2.593, 5.5], [-7.749, 1.622, 5.5], [-3.875, -2.593, 5.5], [-3.875, 1.622, 5.5], [-3.875, -6.808, 5.5], [-7.749, -4.272, 7.38], [-7.749, -0.057, 7.38], [-3.874, -4.272, 7.38], [-3.874, -0.057, 7.38], [-7.749, 4.158, 7.38], [-5.812, -2.581, 7.504], [-5.812, 1.634, 7.504], [-1.938, -2.581, 7.504], [-5.812, -6.796, 7.504], [-9.686, -2.581, 7.504], [-5.812, -2.249, 9.474], [-5.812, 1.966, 9.474], [-1.937, -2.249, 9.474], [-5.812, -6.464, 9.474], [-9.686, -2.249, 9.474], [-5.812, -0.485, 9.474], [-9.686, -4.7, 9.474], [-1.937, -0.485, 9.474], [-5.812, -4.7, 9.474], [-9.686, -0.485, 9.474], [-7.749, -2.609, 9.474], [-7.749, 1.606, 9.474], [-3.874, -2.609, 9.474], [-3.874, 1.606, 9.474], [-3.874, -6.824, 9.474], [-7.661, -4.261, 11.359], [-7.648, 0.041, 11.387], [-3.912, -4.189, 11.337], [-3.966, 0.043, 11.4], [-3.932, -8.485, 11.318], [-5.846, -2.608, 11.385], [-5.878, 1.633, 11.378], [-1.848, -2.606, 11.408], [-5.757, -6.845, 11.382], [-9.682, -2.543, 11.419], [-5.79, -2.24, 13.446], [-5.752, 2.066, 13.545], [-1.917, -2.293, 13.323], [-5.905, -6.505, 13.361], [-9.636, -2.402, 13.231], [-5.818, -0.449, 13.374], [-9.691, -4.528, 13.35], [-1.922, -0.501, 13.364], [-5.843, -4.71, 13.27], [-9.606, -0.581, 13.523], [-7.732, -2.564, 13.475], [-7.722, 1.655, 13.483], [-3.838, -2.619, 13.169], [-3.908, 1.705, 13.127], [-3.855, -6.743, 13.484], [-7.634, -4.389, 15.246], [-7.812, -0.042, 15.176], [-3.852, -4.466, 14.948], [-3.744, -0.557, 15.232], [-3.903, -8.375, 15.185], [-5.473, -2.488, 15.289], [-5.556, 2.037, 15.353], [-2.167, -2.693, 15.297], [-6.124, -6.735, 15.252], [-9.711, -2.808, 15.941], [-12.927, 4.051, 17.738], [-10.063, 1.154, 17.214], [-15.125, 2.192, 17.688], [-12.376, -0.79, 17.699], [-9.562, -3.758, 17.527], [-14.336, -2.54, 17.117], [-11.8, -5.638, 17.701], [-7.609, 0.377, 17.667], [-12.714, 1.622, 17.432], [-9.995, -1.358, 17.555], [-14.827, -0.189, 17.708], [-12.074, -3.236, 17.774], [-17.1, -2.019, 17.349], [-10.452, 3.531, 17.711], [-6.518, 1.324, 19.56], [-11.542, 2.503, 19.525], [-8.782, -0.51, 19.528], [-13.702, 0.711, 19.571], [-10.946, -2.288, 19.583], [-15.964, -1.125, 19.516], [-13.183, -4.117, 19.611], [-14.022, 3.109, 19.615], [-11.208, 0.14, 19.535], [-8.489, -2.925, 19.595], [-13.487, -1.72, 19.583], [-10.644, -4.715, 19.576], [-15.658, -3.479, 19.587], [-9.058, 1.884, 19.564], [-12.898, 4.014, 21.537], [-10.13, 1.004, 21.537], [-15.112, 2.208, 21.537], [-12.344, -0.803, 21.537], [-9.577, -3.814, 21.537], [-14.558, -2.609, 21.537], [-11.791, -5.62, 21.537], [-7.64, 0.402, 21.537], [-12.621, 1.606, 21.537], [-9.854, -1.405, 21.537], [-14.835, -0.201, 21.537], [-12.068, -3.211, 21.537], [-17.049, -2.007, 21.537], [-10.407, 3.412, 21.537], [-6.533, 1.305, 23.53], [-11.514, 2.509, 23.53], [-8.747, -0.502, 23.53], [-13.728, 0.703, 23.53], [-10.961, -2.308, 23.53], [-15.942, -1.104, 23.53], [-13.174, -4.114, 23.53], [-14.005, 3.111, 23.53], [-11.237, 0.1, 23.53], [-8.47, -2.91, 23.53], [-13.451, -1.706, 23.53], [-10.684, -4.717, 23.53], [-15.665, -3.512, 23.53], [-9.023, 1.907, 23.53]]}, "notes_on_the_results": {"warnings": ["This interface has reacted: the film has pulled 1 O out of place, breaking each one's shortest bond to the ceramic. So these works are not those of an intact interface.", "The ceramic's top, from which the height is taken, is at its highest O, and 0.73 Å above the bare face's. Of the atoms in its outer 1 Å, 2 of 5 O have risen by 0.15 to 0.73 Å and 1 of 5 Pb has sunk by 0.24 Å. The rest have kept their heights within 0.1 Å.", "By PET-MAD's energies of known phases, these two would react, by 0.27 eV an atom. This is their contact before any new phase has grown."]}, "run_times": ["search of a film's placings with PET-MAD (131 atoms): 167 s on 16 vCPUs (AMD EPYC).", "r²SCAN+rVV10 relaxation of a slab, 5 runs (56 to 131 atoms): 71 to 977 s each on 16 vCPUs (Intel Xeon).", "r²SCAN+rVV10 levels of a slab (131 atoms): 215 s on 16 vCPUs (Intel Xeon)."]}